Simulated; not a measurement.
{"formula": "K3VO3S", "space_group": "P2_1/m", "property": "point defect", "of": {"defect": "interstitial H"}, "method": {"name": "HSE06 supercell at one k-point, with the atoms held where r²SCAN left them after a search in PBEsol, and corrected for its size", "program": "VASP 6.6.1, with our DFT code for the band gap and the permittivities, and pydefect 0.10.1 for the correction"}, "notes": ["Charges from +1 to −1 were calculated, in a supercell of 64 atoms whose images lie 11.3 Å apart. There, at one mean-value k-point, away from Γ, VASP relaxed 13 defect structures with PBEsol, and then, with r²SCAN, the best at each charge that the defect held. A relaxation stops, often at its first step in the second functional, once it is predicted to gain under 4 meV more in the first or 8 meV in the second, and that gain is counted. One that runs out of steps may have up to 50 meV left. The size correction (after Kumagai and Oba) uses a static permittivity of 5.9 to 7.6 by axis.", "Only its likeliest places were calculated, so a lower one may have been missed. Only the nearest neighbours are listed, so longer bonds may be left out.", "In such a compound of V, HSE06's gap may be too wide as well as too narrow, and the levels' depths err with it.", "The remaining notes are on the crystal's structure and ground state.", "In a chromate or an alkali metal's vanadate, the gap in r²SCAN can be too wide, as four were by 15 to 23% in our tests."], "structure": {"cell": {"a": 6.595, "b": 5.872, "c": 8.77, "beta": 103.12}, "sites": [["K", "2e", 0.1865, 0.25, 0.0313], ["K", "2e", 0.2551, 0.25, 0.4996], ["K", "2e", 0.7194, 0.25, 0.223], ["V", "2e", 0.8019, 0.25, 0.709], ["O", "2e", 0.6891, 0.25, 0.5157], ["O", "4f", 0.0485, 0.5161, 0.2425], ["S", "2e", 0.5556, 0.25, 0.8475]], "relaxed_in": "r²SCAN", "starting_structure": "a calculated one from the Materials Project"}, "values": {"host_band_gap_eV": 4.34, "stable_charges": [1, 0], "transition_levels": [{"charges": "+1/0", "above_valence_band_eV": 2.3, "below_conduction_band_eV": 2.04}]}, "ground_state": {"method": "r²SCAN", "program": "our DFT code", "energy_above_hull_meV_per_atom": 0, "magnetic_order": "none"}, "notes_on_the_results": {"notes": ["VASP then ran HSE06 on three of the defect's structures and on the perfect cell, with the atoms held. Those are the states that were stable in r²SCAN or might become so, and the hybrid hasn't tested any other charge. The valence-band top is the perfect cell's highest level, moved by r²SCAN's step from its k-point to the true top, and the gap of 4.3 eV is HSE06's by our DFT code.", "As the Fermi level rises through the gap, the defect's charge goes from +1 to 0. (+1/0) lies 2.30 eV above the valence-band top and 2.04 eV below the conduction-band bottom. No negative state was found to be stable in the gap (though the crossing (0/−1) lies only 0.09 eV inside the conduction band).", "Counting from the valence-band top, the study from r²SCAN's energies, in the same gap, has (+1/0) at 2.64 eV; (0/−1) at 3.83 eV.", "At a charge of +1, it has 1 O at 1.06 Å. At a charge of 0, with one unpaired electron and 90% of the atoms' spin on one V, it has 1 O at 0.99 Å."], "on_the_method": {"known_error": "This sort of defect wasn't checked systematically, but donors' levels deeper than 0.1 eV were 0.3 eV from measured ones on average, and anion vacancies' 0.5 eV."}}, "run_times": {"this_property": ["Our DFT code, r²SCAN single point (16 atoms, 36 k-points): 10 s on 4 vCPUs (Intel Xeon).", "Our DFT code, HSE06 single point with band energies (16 atoms, 18 k-points, bands at 3 k-points): 74 s on 16 vCPUs (AMD EPYC).", "Our DFT code, r²SCAN single point with band energies (16 atoms, 75 k-points, bands at 4 k-points): 15 s on 4 vCPUs (Intel Xeon).", "Our DFT code, r²SCAN DFPT Γ-point phonons, permittivity and Born charges with their ground state (16 atoms, 36 k-points, further k-points of its own for the field's response): 24 s on 16 vCPUs (AMD EPYC).", "pydefect, finite-size charge corrections, 15 runs: 2 s each on 4 vCPUs, summing to 30 s.", "Its runs, timed or not, include those on the perfect crystal, and the semilocal search for the defect's structures."]}}